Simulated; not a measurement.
{"material": "amorphous SiO₂/largely crystalline HfO₂ with an oxide layer of Ag, at 10.9×10¹⁴ cations/cm²", "family": "thinner and thicker dipole layers between amorphous silica and largely crystalline hafnia", "design": {"dopant": "Ag", "codopant": null, "share": 50, "cations": 12}, "added_cations_1e14_per_cm2": {"Ag": 10.88}, "method": "Learned potentials made this structure. NEP89 quenched the two films, and PET-MAD relaxed them, and then, with every mass set to 25 u, melted the middle of the stack at 5000 K, held it at 3200 K for 4.5 ps, cooled it to 1400 K in 9 ps and then to 100 K, and relaxed it. r²SCAN at 500 eV (PAW, Γ point, dipole correction) then relaxed it for up to 12 steps, towards 0.12 eV/Å. Atoms tagged 0 stayed where the potentials put them, and those tagged 2 moved as one body. The undoped stacks' and crystalline oxides' values were calculated beforehand in the DFT code, with the same PAW files. A threshold shift is the vacuum step of a blank, which is the same stack with a layer of HfO₂, less this stack's. The blank's layer has as many cations as this one. What HSE06 adds to the blank is taken from a blank with eight. No cell was tested for whether bonds still join the silica to the hafnia.", "check_against_measurements": "At this dose the method failed its check. With La, Al and Y, mean shifts from the blank were 0.37 V off, where predicting no shift gives 0.29, though the three came out in the measured order. From the stack with no layer, which wasn't the check's zero, they were 0.20 V off. The measured values were interpolated or scaled from other doses, and the other elements and quantities are unchecked at this one. No measured shift was compared for Ag.", "limits": "There is no silicon channel, gate metal or fixed charge, and the layer was put at the interface by hand. The potentials have no explicit long-range electrostatics. PET-MAD's energies favour large dipoles more than r²SCAN's do, so it probably exaggerates differences between layers. The slab's free faces can set its gap. The melt's height is fixed by an assumed volume for each oxide, which the added thickness mostly repeats.", "note": "This is one small glass. Its step scatters from glass to glass by 0.6 to 1.2 V, depending on the layer, so only the mean of many is a prediction. A state's shares are as the DFT code divides it among the atoms, and another division would give other shares.", "zero_of_the_shifts": "The blank only adds HfO₂ to HfO₂, which should shift nothing, yet its vacuum step lies 0.41 ± 0.05 V from that of the stack with no layer, for an unknown cause. So the zero of these shifts is unsure by about that much, and those from the blank were mostly more negative than the measured ones.", "threshold_shift_of_all_cells_V": {"mean": -1.134, "standard_error": 0.082, "cells": 111, "mean_from_the_stack_with_no_layer": -0.73}, "r2SCAN": {"vacuum_step_hafnia_less_silica_eV": -0.751, "slab_gap_eV": 1.394, "highest_filled_state_shares": {"O": 0.43, "Si": 0.02, "Hf": 0.01, "Ag": 0.55}, "lowest_empty_state_shares": {"O": 0.37, "Si": 0.02, "Hf": 0.02, "Ag": 0.59}, "threshold_shift_V": -0.963, "largest_force_left_eV_per_angstrom": 0.32, "dopants": {"Ag": {"effective_coordination_number": 2.78, "oxygen_bond_angstrom": 2.299, "share_of_its_oxygens_on_Si": 0.46, "share_of_its_oxygens_on_Hf": 0.67}}, "Si_O_Si_bridges": 44, "oxygens_on_one_Si": 9, "O_O_bonds": 0}, "structure_from_the_learned_potentials": {"cell_angstrom": [10.5, 10.5, 29.0], "elements": "O Si Si O O Si Si O O Si O O O O O O Si Si O O O O O Si O O O O O Si O O Si Si Si O O O O O Si O Si O O Si O Si O O O O O O Si Si Si O Si O Si O O O O O Si Si Si O O O O O O O Hf O O Hf Hf O Hf O Hf O O Hf O O O Hf O O Hf O Hf O O Hf O O O O Hf O O O Hf Hf O O O Hf O Hf O Hf O O O Hf O Hf O Hf O O O Hf O O Hf O O Hf O Hf O O O Hf O O O Ag Ag O Ag O Ag Ag Ag Ag O Ag Ag O Ag O Ag Ag", "tags": "011101101001001000001100111100000101100011010011010001100011010011011000122121121211212112122221111211222212211222212111211221121211122122112122111111111111111111", "positions_angstrom": [[3.617, 1.126, 7.27], [10.268, 3.121, 10.471], [7.426, 2.21, 10.882], [7.908, 0.897, 10.034], [2.63, 7.328, 5.443], [5.826, 7.291, 12.672], [2.494, 2.53, 11.357], [6.095, 4.151, 5.68], [7.346, 6.83, 12.531], [1.507, 3.139, 6.066], [9.418, 0.23, 5.897], [1.265, 7.074, 10.008], [2.141, 4.634, 5.827], [0.182, 6.115, 5.889], [6.199, 2.892, 10.05], [10.441, 2.784, 5.733], [6.279, 2.517, 5.87], [1.749, 6.162, 6.219], [7.219, 9.412, 6.748], [8.988, 1.961, 7.82], [2.539, 1.301, 12.429], [8.722, 3.216, 10.978], [2.459, 2.173, 5.169], [8.832, 9.543, 6.849], [6.211, 0.57, 14.532], [3.33, 8.837, 9.8], [9.515, 6.306, 11.125], [1.25, 0.648, 14.685], [9.32, 8.074, 6.453], [2.61, 7.685, 8.538], [4.846, 8.746, 6.21], [6.202, 2.205, 7.469], [6.778, 5.261, 6.67], [8.924, 6.489, 12.648], [9.443, 6.507, 6.825], [10.407, 1.611, 9.816], [6.946, 1.759, 12.345], [1.699, 2.822, 7.66], [9.465, 6.393, 8.456], [7.808, 2.2, 5.418], [5.172, 9.838, 14.527], [5.314, 7.75, 11.187], [3.26, 8.761, 5.986], [4.769, 9.301, 15.99], [5.09, 1.649, 5.153], [9.194, 1.832, 6.195], [2.783, 1.881, 9.868], [2.684, 1.092, 14.072], [9.324, 9.931, 8.348], [7.122, 3.141, 14.561], [3.969, 6.852, 8.852], [2.619, 8.9, 7.464], [6.53, 4.688, 8.17], [0.946, 3.069, 11.583], [7.331, 1.63, 13.954], [3.077, 2.262, 8.297], [6.088, 8.315, 7.116], [6.265, 6.781, 6.626], [10.395, 6.095, 9.772], [0.155, 4.472, 9.644], [3.602, 1.123, 5.639], [3.455, 3.707, 11.846], [8.343, 5.433, 6.326], [1.749, 6.509, 7.826], [5.722, 8.623, 13.601], [9.111, 5.178, 13.561], [5.746, 3.326, 8.547], [9.172, 0.905, 9.023], [4.756, 7.991, 9.728], [5.972, 8.356, 8.748], [3.092, 10.142, 5.136], [4.138, 3.494, 8.397], [8.792, 2.622, 16.786], [0.346, 7.899, 21.84], [0.395, 9.65, 23.795], [9.619, 2.863, 19.573], [1.761, 9.648, 22.32], [1.655, 2.589, 20.202], [6.853, 9.45, 20.141], [7.009, 2.642, 22.339], [8.164, 6.309, 18.333], [5.598, 0.897, 21.85], [3.255, 8.221, 16.885], [4.145, 3.867, 18.681], [9.601, 4.393, 23.431], [1.677, 6.054, 20.234], [8.453, 9.646, 23.861], [0.436, 4.297, 19.719], [4.095, 8.902, 18.693], [8.121, 4.392, 22.052], [0.816, 1.148, 17.642], [7.009, 6.143, 22.338], [3.196, 9.647, 23.855], [8.455, 6.146, 23.86], [1.76, 2.648, 22.318], [1.923, 7.779, 15.372], [5.57, 7.974, 19.687], [8.836, 5.774, 16.484], [6.807, 7.843, 18.02], [7.013, 9.644, 22.334], [9.084, 10.113, 16.562], [8.849, 1.187, 14.238], [5.639, 2.642, 23.811], [5.594, 4.391, 21.852], [1.759, 6.149, 22.32], [2.875, 7.899, 22.036], [8.98, 0.544, 19.23], [8.124, 7.894, 22.047], [9.599, 7.895, 23.43], [5.754, 4.53, 19.735], [6.942, 6.235, 20.154], [5.595, 7.888, 21.852], [8.454, 2.642, 23.864], [9.602, 0.895, 23.429], [5.64, 6.14, 23.811], [10.158, 1.286, 15.986], [0.344, 4.397, 21.839], [0.409, 1.015, 19.566], [6.789, 0.878, 17.863], [7.196, 4.421, 18.29], [0.397, 2.648, 23.796], [2.978, 5.663, 18.557], [6.652, 2.737, 20.204], [4.342, 4.396, 23.433], [5.639, 9.644, 23.802], [0.484, 7.769, 19.651], [0.11, 3.337, 15.178], [2.878, 0.896, 22.034], [9.721, 5.9, 19.517], [4.343, 7.895, 23.433], [4.444, 6.188, 19.837], [3.952, 6.436, 16.991], [7.907, 2.365, 18.604], [2.874, 4.4, 22.037], [0.395, 6.146, 23.797], [7.916, 9.7, 18.203], [0.349, 0.902, 21.839], [4.344, 0.895, 23.431], [3.338, 2.343, 14.82], [1.418, 4.521, 18.0], [8.126, 0.894, 22.044], [8.812, 4.137, 15.275], [3.197, 2.647, 23.847], [3.197, 6.149, 23.852], [3.707, 10.292, 13.92], [2.924, 5.68, 11.122], [10.434, 9.741, 13.616], [1.78, 7.487, 18.148], [3.23, 6.783, 14.181], [9.333, 8.179, 18.615], [4.704, 0.395, 17.847], [3.576, 2.884, 16.86], [1.666, 4.215, 13.806], [5.018, 3.806, 13.68], [1.186, 9.657, 20.088], [4.155, 1.824, 20.126], [1.274, 7.47, 12.408], [9.721, 7.728, 13.341], [2.955, 9.623, 11.765], [4.86, 6.093, 13.147], [0.91, 5.836, 16.04], [9.529, 8.061, 15.716]]}, "structure_after_r2SCAN": {"cell_angstrom": [10.5, 10.5, 29.0], "elements": "O Si Si O O Si Si O O Si O O O O O O Si Si O O O O O Si O O O O O Si O O Si Si Si O O O O O Si O Si O O Si O Si O O O O O O Si Si Si O Si O Si O O O O O Si Si Si O O O O O O O Hf O O Hf Hf O Hf O Hf O O Hf O O O Hf O O Hf O Hf O O Hf O O O O Hf O O O Hf Hf O O O Hf O Hf O Hf O O O Hf O Hf O Hf O O O Hf O O Hf O O Hf O Hf O O O Hf O O O Ag Ag O Ag O Ag Ag Ag Ag O Ag Ag O Ag O Ag Ag", "tags": "011101101001001000001100111100000101100011010011010001100011010011011000122121121211212112122221111211222212211222212111211221121211122122112122111111111111111111", "positions_angstrom": [[3.617, 1.126, 7.27], [10.374, 3.163, 10.327], [7.521, 2.301, 10.809], [7.974, 0.926, 10.049], [2.63, 7.328, 5.443], [6.158, 7.29, 12.539], [2.523, 2.585, 11.321], [6.095, 4.151, 5.68], [7.682, 7.102, 12.07], [1.507, 3.139, 6.066], [9.418, 0.23, 5.897], [1.376, 7.204, 9.898], [2.141, 4.634, 5.827], [0.182, 6.115, 5.889], [6.224, 2.903, 10.039], [10.441, 2.784, 5.733], [6.279, 2.517, 5.87], [1.749, 6.162, 6.219], [7.219, 9.412, 6.748], [8.988, 1.961, 7.82], [2.655, 1.335, 12.345], [8.81, 3.316, 10.764], [2.459, 2.173, 5.169], [8.832, 9.543, 6.849], [6.584, 0.584, 14.412], [3.394, 8.881, 9.813], [9.849, 6.186, 11.06], [1.604, 0.493, 14.583], [9.32, 8.074, 6.453], [2.61, 7.685, 8.538], [4.846, 8.746, 6.21], [6.202, 2.205, 7.469], [6.778, 5.261, 6.67], [9.164, 6.584, 12.465], [9.443, 6.507, 6.825], [10.485, 1.608, 9.747], [7.127, 1.938, 12.313], [1.699, 2.822, 7.66], [9.465, 6.393, 8.456], [7.808, 2.2, 5.418], [5.51, 9.881, 14.302], [5.259, 7.536, 11.186], [3.26, 8.761, 5.986], [5.142, 9.364, 15.78], [5.09, 1.649, 5.153], [9.194, 1.832, 6.195], [2.806, 1.892, 9.857], [2.98, 1.036, 13.939], [9.324, 9.931, 8.348], [7.45, 3.18, 14.577], [3.969, 6.852, 8.852], [2.619, 8.9, 7.464], [6.53, 4.688, 8.17], [0.968, 3.084, 11.512], [7.62, 1.727, 13.868], [3.077, 2.262, 8.297], [6.088, 8.315, 7.116], [6.265, 6.781, 6.626], [10.58, 6.109, 9.636], [0.363, 4.478, 9.471], [3.602, 1.123, 5.639], [3.438, 3.829, 11.774], [8.343, 5.433, 6.326], [1.749, 6.509, 7.826], [6.079, 8.67, 13.398], [9.192, 5.36, 13.504], [5.746, 3.326, 8.547], [9.213, 0.908, 9.013], [4.76, 7.975, 9.742], [5.972, 8.356, 8.748], [3.092, 10.142, 5.136], [4.138, 3.494, 8.397], [9.259, 2.635, 16.612], [0.832, 7.912, 21.628], [0.881, 9.663, 23.583], [10.096, 2.882, 19.362], [2.247, 9.662, 22.108], [2.138, 2.607, 19.986], [7.36, 9.45, 19.929], [7.496, 2.655, 22.127], [8.65, 6.329, 18.165], [6.084, 0.91, 21.638], [3.732, 8.275, 16.761], [4.607, 3.9, 18.494], [10.087, 4.406, 23.219], [2.171, 6.062, 20.02], [8.94, 9.659, 23.648], [0.918, 4.301, 19.515], [4.607, 8.951, 18.512], [8.607, 4.405, 21.84], [1.288, 1.203, 17.438], [7.496, 6.156, 22.126], [3.682, 9.66, 23.643], [8.941, 6.159, 23.648], [2.246, 2.661, 22.106], [2.453, 7.77, 15.219], [6.062, 7.985, 19.487], [9.367, 5.777, 16.349], [7.289, 7.855, 17.811], [7.499, 9.657, 22.122], [9.542, 10.149, 16.346], [9.176, 1.287, 14.016], [6.126, 2.655, 23.599], [6.08, 4.404, 21.64], [2.246, 6.162, 22.108], [3.362, 7.912, 21.824], [9.463, 0.558, 19.028], [8.61, 7.907, 21.835], [10.086, 7.908, 23.218], [6.239, 4.539, 19.525], [7.43, 6.247, 19.946], [6.081, 7.901, 21.64], [8.94, 2.655, 23.652], [10.088, 0.908, 23.217], [6.126, 6.153, 23.599], [10.622, 1.296, 15.803], [0.83, 4.41, 21.627], [0.882, 1.034, 19.37], [7.256, 0.859, 17.675], [7.673, 4.438, 18.082], [0.883, 2.661, 23.584], [3.469, 5.682, 18.379], [7.128, 2.752, 19.995], [4.829, 4.409, 23.221], [6.125, 9.657, 23.589], [0.947, 7.782, 19.457], [0.472, 3.343, 14.891], [3.364, 0.909, 21.822], [10.21, 5.92, 19.338], [4.829, 7.908, 23.221], [4.939, 6.209, 19.644], [4.458, 6.496, 16.832], [8.375, 2.357, 18.409], [3.36, 4.414, 21.824], [0.882, 6.159, 23.585], [8.38, 9.708, 18.022], [0.835, 0.915, 21.626], [4.83, 0.908, 23.219], [3.625, 2.303, 14.694], [1.916, 4.534, 17.786], [8.613, 0.908, 21.832], [9.195, 4.162, 15.14], [3.683, 2.66, 23.635], [3.683, 6.162, 23.64], [4.08, 10.345, 13.672], [2.741, 5.752, 11.084], [10.038, 10.002, 13.161], [2.248, 7.518, 17.964], [3.888, 6.524, 14.295], [9.825, 8.191, 18.387], [5.12, 0.515, 17.531], [3.755, 2.847, 16.773], [2.087, 4.317, 13.763], [5.119, 3.821, 13.845], [1.65, 9.673, 19.873], [4.662, 1.812, 19.904], [1.616, 7.292, 13.128], [9.999, 7.842, 13.09], [2.396, 9.622, 11.611], [5.644, 5.99, 13.337], [1.247, 5.907, 15.932], [10.0, 8.164, 15.46]]}, "run_times": ["melt and quench of 2 cells with the learned potential PET-MAD, 64 runs (162 atoms): 2,714 to 6,648 s each on 4 vCPUs (AMD EPYC, Intel Xeon).", "r²SCAN relaxation, 126 runs (162 atoms): 126 to 1,139 s each on 16 vCPUs (AMD EPYC, Intel Xeon).", "HSE06 single point, 3 runs (162 atoms): 479 to 527 s each on 16 vCPUs (AMD EPYC)."]}